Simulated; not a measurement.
{"material": "amorphous SiO₂/largely crystalline HfO₂ with an oxide layer of 75% V and 25% Ca", "family": "dipole layers between amorphous silica and largely crystalline hafnia", "design": {"dopant": "Ca", "codopant": "V", "share": 75}, "added_cations_1e14_per_cm2": {"Ca": 1.81, "V": 5.44}, "method": "Learned potentials made this structure. NEP89 quenched the two films, and PET-MAD relaxed them, and then, with every mass set to 25 u, melted the middle of the stack at 5000 K, held it at 3200 K for 4.5 ps, cooled it to 1400 K in 9 ps and then to 100 K, and relaxed it. r²SCAN at 500 eV (PAW, Γ point, dipole correction) then relaxed it for up to 12 steps, towards 0.12 eV/Å. Atoms tagged 0 stayed where the potentials put them, and those tagged 2 moved as one body. The undoped stacks' and crystalline oxides' values were calculated beforehand in the DFT code, with the same PAW files. A threshold shift is the vacuum step of a blank, which is the same stack with a layer of HfO₂, less this stack's.", "check_against_measurements": "This method missed its check: for six elements, differences between mean shifts were 0.32 V off, where 0.25 was allowed and predicting no change gives 0.44. That supports a large change's direction, and not its size. The other quantities are unchecked. No measured shift was compared for Ca. No measured shift was compared for V.", "limits": "There is no silicon channel, gate metal or fixed charge, and the layer was put at the interface by hand. The potentials have no explicit long-range electrostatics. PET-MAD's energies favour large dipoles more than r²SCAN's do, so it probably exaggerates differences between layers. The slab's free faces can set its gap. The melt's height is fixed by an assumed volume for each oxide, which the added thickness mostly repeats.", "note": "This is one small glass. Its step scatters from glass to glass by 0.6 to 1.2 V, depending on the layer, so only the mean of many is a prediction. A state's shares are as the DFT code divides it among the atoms, and another division would give other shares.", "zero_of_the_shifts": "The blank only adds HfO₂ to HfO₂, which should shift nothing, yet its vacuum step lies 0.26 ± 0.05 V from that of the stack with no layer, for an unknown cause. So the zero of these shifts is unsure by about that much, and those from the blank were mostly more negative than the measured ones.", "threshold_shift_of_all_cells_V": {"mean": -0.392, "standard_error": 0.072, "cells": 125, "mean_from_the_stack_with_no_layer": -0.116}, "r2SCAN": {"vacuum_step_hafnia_less_silica_eV": -0.638, "slab_gap_eV": 1.62, "highest_filled_state_shares": {"O": 0.96, "Si": 0.0, "Hf": 0.04, "Ca": 0.0, "V": 0.0}, "lowest_empty_state_shares": {"O": 0.28, "Si": 0.01, "Hf": 0.0, "Ca": 0.0, "V": 0.71}, "threshold_shift_V": -0.78, "largest_force_left_eV_per_angstrom": 0.099, "dopants": {"Ca": {"effective_coordination_number": 5.88, "oxygen_bond_angstrom": 2.349, "share_of_its_oxygens_on_Si": 0.08, "share_of_its_oxygens_on_Hf": 0.58}, "V": {"effective_coordination_number": 3.85, "oxygen_bond_angstrom": 1.716, "share_of_its_oxygens_on_Si": 0.23, "share_of_its_oxygens_on_Hf": 0.41}}, "Si_O_Si_bridges": 45, "oxygens_on_one_Si": 6, "O_O_bonds": 0}, "structure_from_the_learned_potentials": {"cell_angstrom": [10.5, 10.5, 30.0], "elements": "O O O O O O Si O O O O O Si Si O O Si O O Si O O Si Si O O O Si O Si Si O O O O O Si O O O Si O O Si Si Si O Si Si Si Si Si O O Si Si O O O O O Si O O Si O O O O O O O Hf O Hf Hf O Hf Hf Hf O Hf O O O O O O O Hf Hf O Hf Hf O O O O Hf O O O Hf O O O O Hf O O O O O Hf O O O Hf Hf Hf O Hf O O O Hf Hf O O O O O O O O O O Hf Hf O O O Hf O Ca O O O O O O O O V V O V O V O V O O O Ca O O O V", "tags": "1101110100001111010000111111010101100110101000101111100111111001100000012111212122221221212121112122112121121112211121111222212211221222212111221111111111111111111111111", "positions_angstrom": [[8.497, 4.44, 11.095], [2.642, 0.194, 12.67], [5.738, 10.232, 6.464], [2.178, 5.979, 11.966], [2.26, 3.468, 12.405], [4.333, 1.18, 10.838], [6.43, 6.566, 7.693], [10.07, 6.532, 11.65], [1.25, 0.537, 7.577], [0.655, 1.933, 5.457], [3.642, 8.702, 6.902], [6.142, 5.999, 9.214], [5.517, 3.167, 13.131], [4.873, 6.411, 10.158], [10.056, 1.34, 9.244], [5.064, 9.772, 12.351], [0.728, 7.141, 8.094], [2.255, 1.978, 9.566], [9.621, 7.134, 5.547], [8.644, 1.46, 8.432], [10.139, 5.967, 7.851], [3.02, 0.403, 5.784], [3.238, 4.737, 11.99], [9.802, 0.944, 12.592], [7.256, 8.51, 12.832], [8.768, 1.907, 11.83], [9.064, 7.982, 14.56], [0.988, 3.297, 13.429], [0.461, 9.756, 5.352], [5.663, 8.321, 12.646], [0.999, 1.764, 8.614], [4.056, 5.052, 10.593], [2.16, 6.698, 7.441], [1.057, 7.218, 9.69], [6.424, 3.065, 11.786], [4.944, 6.432, 6.978], [1.363, 0.512, 5.961], [7.756, 2.428, 9.453], [8.986, 10.425, 13.51], [7.773, 0.113, 8.206], [3.303, 0.731, 9.697], [8.379, 9.39, 6.035], [5.166, 1.937, 16.938], [7.14, 9.61, 7.092], [4.124, 10.233, 6.842], [3.674, 7.267, 7.613], [4.686, 1.779, 13.33], [10.28, 2.947, 6.442], [1.084, 6.996, 11.295], [8.038, 9.263, 14.075], [1.659, 9.91, 11.636], [7.845, 2.94, 11.002], [10.359, 4.307, 12.935], [0.056, 8.493, 7.498], [9.87, 8.713, 6.045], [4.183, 0.606, 12.358], [0.217, 0.109, 11.559], [1.444, 8.376, 12.04], [4.491, 4.448, 13.023], [10.214, 9.963, 16.176], [0.35, 1.826, 13.457], [9.252, 5.818, 6.495], [8.962, 2.128, 6.98], [5.331, 7.248, 11.472], [9.292, 5.258, 12.237], [9.746, 4.379, 5.851], [3.961, 7.389, 9.208], [6.796, 8.162, 7.756], [7.65, 5.815, 6.9], [4.055, 0.388, 8.335], [0.745, 3.134, 7.757], [2.403, 9.967, 10.185], [5.163, 6.658, 23.118], [5.209, 7.863, 17.09], [5.314, 2.248, 19.469], [8.566, 7.524, 19.27], [5.162, 2.774, 24.591], [6.958, 10.13, 20.64], [3.412, 4.07, 24.221], [1.456, 2.205, 18.992], [1.663, 2.775, 24.594], [6.914, 9.321, 24.219], [10.413, 0.291, 22.833], [6.912, 2.82, 22.637], [2.176, 0.292, 18.53], [5.165, 8.026, 24.589], [5.162, 10.466, 24.643], [10.232, 1.152, 19.134], [3.411, 2.819, 22.636], [1.813, 7.342, 19.151], [3.413, 9.32, 24.219], [8.607, 1.065, 21.025], [6.91, 4.07, 24.221], [10.404, 5.09, 20.724], [5.219, 1.078, 21.052], [1.767, 6.215, 21.027], [3.413, 0.292, 22.83], [7.056, 0.905, 19.007], [8.661, 6.656, 23.119], [10.416, 8.071, 22.633], [1.711, 1.046, 20.908], [6.924, 6.219, 19.086], [10.413, 9.318, 24.22], [10.392, 3.228, 17.794], [3.414, 5.543, 22.832], [5.882, 4.421, 16.887], [6.846, 3.463, 19.137], [1.662, 6.656, 23.117], [3.447, 5.915, 19.006], [8.67, 9.015, 20.787], [1.442, 5.238, 17.155], [8.663, 8.025, 24.59], [8.662, 10.467, 24.648], [6.932, 4.894, 20.592], [6.882, 6.379, 15.499], [1.512, 8.954, 20.46], [10.414, 2.818, 22.639], [8.562, 2.322, 18.925], [10.344, 10.224, 20.572], [3.355, 4.713, 20.638], [8.886, 7.5, 17.11], [5.164, 1.407, 23.119], [3.414, 8.07, 22.634], [1.662, 5.216, 24.644], [5.162, 5.216, 24.646], [5.229, 7.536, 19.354], [1.663, 1.406, 23.121], [8.664, 2.776, 24.594], [8.926, 3.836, 20.264], [5.17, 3.854, 20.87], [8.659, 5.216, 24.647], [6.911, 5.542, 22.832], [10.386, 6.4, 19.232], [6.916, 8.071, 22.634], [1.662, 8.025, 24.588], [6.915, 0.294, 22.831], [1.664, 10.466, 24.647], [3.315, 10.058, 20.331], [10.412, 4.07, 24.223], [1.409, 3.821, 20.275], [5.175, 6.318, 20.996], [7.893, 2.517, 16.906], [8.665, 1.408, 23.122], [10.41, 5.543, 22.833], [6.228, 10.082, 17.148], [2.378, 2.295, 17.049], [5.138, 9.09, 20.739], [8.594, 6.275, 21.046], [7.072, 9.679, 15.231], [6.412, 3.261, 14.486], [3.483, 3.093, 19.189], [3.588, 10.309, 16.11], [4.499, 0.423, 18.733], [10.27, 8.663, 17.103], [3.368, 0.842, 17.302], [1.321, 7.907, 17.252], [6.39, 3.013, 16.26], [4.976, 7.836, 14.047], [8.5, 6.45, 15.08], [9.547, 5.196, 15.826], [5.184, 7.057, 15.603], [3.471, 8.48, 19.025], [4.024, 5.94, 15.642], [1.272, 3.691, 14.995], [3.573, 4.346, 17.151], [8.328, 5.723, 13.482], [9.986, 9.092, 18.787], [6.89, 8.765, 18.993], [0.381, 4.254, 16.445]]}, "structure_after_r2SCAN": {"cell_angstrom": [10.5, 10.5, 30.0], "elements": "O O O O O O Si O O O O O Si Si O O Si O O Si O O Si Si O O O Si O Si Si O O O O O Si O O O Si O O Si Si Si O Si Si Si Si Si O O Si Si O O O O O Si O O Si O O O O O O O Hf O Hf Hf O Hf Hf Hf O Hf O O O O O O O Hf Hf O Hf Hf O O O O Hf O O O Hf O O O O Hf O O O O O Hf O O O Hf Hf Hf O Hf O O O Hf Hf O O O O O O O O O O Hf Hf O O O Hf O Ca O O O O O O O O V V O V O V O V O O O Ca O O O V", "tags": "1101110100001111010000111111010101100110101000101111100111111001100000012111212122221221212121112122112121121112211121111222212211221222212111221111111111111111111111111", "positions_angstrom": [[8.506, 4.397, 11.11], [2.734, 0.066, 12.665], [5.738, 10.232, 6.464], [2.204, 5.889, 11.913], [2.337, 3.354, 12.277], [4.342, 1.16, 10.837], [6.43, 6.566, 7.693], [10.102, 6.466, 11.656], [1.25, 0.537, 7.577], [0.655, 1.933, 5.457], [3.642, 8.702, 6.902], [6.142, 5.999, 9.214], [5.556, 3.103, 13.078], [4.868, 6.394, 10.138], [10.056, 1.338, 9.235], [5.221, 9.777, 12.303], [0.728, 7.141, 8.094], [2.244, 1.932, 9.585], [9.621, 7.134, 5.547], [8.644, 1.46, 8.432], [10.139, 5.967, 7.851], [3.02, 0.403, 5.784], [3.277, 4.658, 11.918], [9.874, 0.872, 12.5], [7.35, 8.382, 12.718], [8.824, 1.842, 11.765], [9.236, 7.872, 14.386], [1.086, 3.191, 13.325], [0.461, 9.756, 5.352], [5.746, 8.294, 12.585], [0.999, 1.764, 8.614], [4.085, 5.009, 10.53], [2.16, 6.698, 7.441], [1.051, 7.206, 9.687], [6.442, 2.966, 11.732], [4.944, 6.432, 6.978], [1.363, 0.512, 5.961], [7.761, 2.434, 9.429], [9.06, 10.324, 13.38], [7.773, 0.113, 8.206], [3.312, 0.702, 9.703], [8.379, 9.39, 6.035], [5.29, 1.927, 16.816], [7.14, 9.61, 7.092], [4.124, 10.233, 6.842], [3.674, 7.267, 7.613], [4.72, 1.726, 13.33], [10.28, 2.947, 6.442], [1.106, 6.929, 11.284], [8.176, 9.117, 13.939], [1.734, 9.817, 11.621], [7.88, 2.895, 10.985], [10.461, 4.19, 12.817], [0.056, 8.493, 7.498], [9.87, 8.713, 6.045], [4.251, 0.549, 12.343], [0.313, 0.05, 11.478], [1.489, 8.295, 12.043], [4.53, 4.38, 12.956], [10.472, 9.825, 15.942], [0.422, 1.732, 13.386], [9.252, 5.818, 6.495], [8.962, 2.128, 6.98], [5.318, 7.227, 11.446], [9.352, 5.174, 12.247], [9.746, 4.379, 5.851], [3.961, 7.389, 9.208], [6.796, 8.162, 7.756], [7.65, 5.815, 6.9], [4.055, 0.388, 8.335], [0.745, 3.134, 7.757], [2.484, 9.89, 10.176], [5.347, 6.505, 22.942], [5.346, 7.82, 16.984], [5.502, 2.122, 19.32], [8.746, 7.399, 19.108], [5.346, 2.621, 24.415], [7.138, 9.992, 20.477], [3.596, 3.917, 24.045], [1.639, 2.089, 18.839], [1.847, 2.622, 24.417], [7.098, 9.168, 24.042], [10.597, 0.138, 22.656], [7.096, 2.667, 22.46], [2.376, 0.182, 18.353], [5.349, 7.873, 24.413], [5.346, 10.313, 24.467], [10.427, 1.028, 18.975], [3.594, 2.666, 22.46], [2.025, 7.172, 18.962], [3.596, 9.168, 24.042], [8.78, 0.938, 20.838], [7.094, 3.917, 24.045], [10.59, 4.988, 20.547], [5.4, 0.936, 20.879], [1.955, 6.083, 20.841], [3.596, 0.139, 22.653], [7.226, 0.784, 18.849], [8.844, 6.503, 22.943], [10.6, 7.918, 22.456], [1.895, 0.893, 20.735], [7.122, 6.101, 18.916], [10.597, 9.165, 24.044], [10.564, 3.119, 17.658], [3.598, 5.39, 22.656], [6.129, 4.369, 16.804], [7.043, 3.333, 19.001], [1.846, 6.503, 22.94], [3.669, 5.769, 18.842], [8.867, 8.872, 20.624], [1.66, 5.124, 17.044], [8.847, 7.872, 24.414], [8.846, 10.314, 24.472], [7.115, 4.774, 20.428], [7.032, 6.376, 15.45], [1.66, 8.812, 20.235], [10.597, 2.665, 22.463], [8.753, 2.187, 18.804], [10.531, 10.088, 20.396], [3.545, 4.564, 20.49], [9.092, 7.351, 16.874], [5.348, 1.254, 22.942], [3.598, 7.916, 22.458], [1.846, 5.063, 24.468], [5.346, 5.063, 24.469], [5.411, 7.415, 19.202], [1.846, 1.253, 22.944], [8.848, 2.623, 24.418], [9.125, 3.721, 20.108], [5.36, 3.72, 20.716], [8.843, 5.063, 24.471], [7.095, 5.389, 22.655], [10.567, 6.309, 19.05], [7.1, 7.918, 22.457], [1.846, 7.872, 24.412], [7.099, 0.141, 22.655], [1.847, 10.313, 24.47], [3.482, 9.928, 20.136], [10.595, 3.917, 24.047], [1.585, 3.697, 20.117], [5.37, 6.18, 20.826], [8.059, 2.37, 16.762], [8.848, 1.255, 22.946], [10.594, 5.39, 22.657], [6.407, 10.008, 17.018], [2.528, 2.205, 16.895], [5.321, 8.964, 20.564], [8.781, 6.154, 20.865], [7.244, 9.501, 15.135], [6.502, 3.211, 14.391], [3.663, 2.95, 19.052], [3.8, 10.264, 15.923], [4.692, 0.299, 18.544], [10.474, 8.568, 16.916], [3.562, 0.776, 17.133], [1.517, 7.832, 17.092], [6.575, 2.955, 16.156], [5.06, 7.825, 13.985], [8.679, 6.416, 15.121], [9.726, 5.069, 15.768], [5.329, 7.015, 15.505], [3.647, 8.345, 18.874], [4.222, 5.845, 15.548], [1.44, 3.601, 14.863], [3.792, 4.204, 17.013], [8.464, 5.589, 13.544], [10.086, 9.03, 18.556], [7.086, 8.643, 18.827], [0.575, 4.152, 16.336]]}, "run_times": ["melt and quench of 2 cells with the learned potential PET-MAD, 64 runs (169 atoms): 3,159 to 12,857 s each on 4 vCPUs (AMD EPYC, Intel Xeon).", "r²SCAN relaxation, 128 runs (169 atoms): 112 to 1,063 s each on 16 vCPUs (AMD EPYC, Intel Xeon).", "HSE06 single point, 4 runs (169 atoms): 953 to 1,256 s each on 16 vCPUs (AMD EPYC, Intel Xeon)."]}